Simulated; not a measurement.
{"formula": "SrAu4ZnAl2", "space_group": "R-3m", "property": "plasma frequency and Fermi velocity", "method": {"name": "r²SCAN", "program": "The DFT code and BoltzTraP2 26.3.1", "known_error": "In our tests on 28 metals, its plasma frequencies missed the measured ones by 13% in the median and were mostly too high, most of all in the magnets Fe and FeSn, at 1.7 and 2.6 times the measured."}, "notes": ["BoltzTraP2 interpolated the bands from 438 irreducible k-points. The sums over the Fermi surface are at 300 K, without spin–orbit coupling. The plasma frequency is Drude's, unscreened. All electrons are taken to have one mean free path λ, which isn't calculated. Correlations that make electrons heavier are left out."], "values": {"plasma_frequency_eV": 5.77, "rms_fermi_velocity_1e5_m_per_s": 8.86, "resistivity_times_mean_free_path_1e-16_ohm_m2": 14.1, "lowest_plasma_frequency_eV": 3.28, "highest_plasma_frequency_eV": 6.67, "resistivity_times_mean_free_path_along_best_axis_1e-16_ohm_m2": 11.2, "resistivity_times_mean_free_path_along_worst_axis_1e-16_ohm_m2": 29.8}, "structure": {"cell": {"a": 4.392, "c": 28.364}, "sites": [["Sr", "3a", 0, 0, 0], ["Au", "6c", 0, 0, 0.1363], ["Au", "6c", 0, 0, 0.4059], ["Zn", "3b", 0, 0, 0.5], ["Al", "6c", 0, 0, 0.2377]], "relaxed_in": "r²SCAN", "starting_structure": "a calculated one from the Alexandria database"}, "ground_state": {"method": "r²SCAN", "program": "dft", "energy_above_hull_meV_per_atom": 97, "magnetic_order": "none"}, "notes_on_the_results": {"notes": ["The plasma frequency is 6.67 eV in the ab plane and 3.28 along c, with a root mean square of 5.77. On their own k-mesh, these sums have 0.32 states per eV and atom at the Fermi level.", "The resistivity times λ is 11.2 × 10⁻¹⁶ Ω m² in the ab plane and 29.8 along c, with a harmonic mean of 14.1."]}, "run_times": {"this_property": ["r²SCAN single point with band energies (8 atoms, 338 k-points, bands at 66 k-points): 22 s on 4 vCPUs (Intel Xeon).", "r²SCAN single point with band energies, 4 runs (8 atoms, 338 k-points): from 9 s (bands at 438 k-points) to 14 s (bands at 320 k-points) on 16 vCPUs, summing to 46 s.", "BoltzTraP2, band interpolation and Boltzmann transport, 3 runs (8 atoms, 6 bands): from 11 s (66 irreducible k-points) to 14 s (144 irreducible k-points) on 4 vCPUs (AMD EPYC), summing to 36 s.", "Together these used 16 vCPU-minutes."]}}